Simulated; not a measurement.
{"subject": "Segregation of Ru in place of Al to the coincidence interface of RuAl(110) with Ti(0001)", "series": ["Guests in place of Al at the coincidence interface of RuAl(110) with Ti(0001), in which the guest changes", "Ru in place of Al at the interfaces of RuAl (CsCl type), in which the other material or the faces that meet changes"], "method": "Plane-wave PAW r²SCAN, at a cutoff of 450 eV, with no spin–orbit coupling, zero-point energy or entropy. The periodic cell has 192 sites and one guest for every 1.26 nm² of the interface, 9.9 Å from its images. Its size is fixed, and its second interface, whose atoms are held, is 12.8 Å away across the RuAl. The learned potential PET-MAD proposed forms at the interface from 80 starts. r²SCAN relaxed 8 of those forms, mostly the likeliest to be lowest. The perfect crystal, in a cell of 128 sites, was searched likewise. A guest beside a vacancy wasn't tried, and a large one may lie lower there. Nor was it tried on the sites of the Ti or inside that, where it may lie lower. Relaxations ran to 0.015 eV/Å, looser than the program's default, on 3 k-points with a Gaussian smearing of 0.25 eV. Each energy is a single point on 20 k-points, at a smearing of 0.15 eV, with a search for lower electronic states, extrapolated to no smearing. In those the program solves a few k-points and interpolates to the rest, which isn't its default, and the search's trials take a coarser mesh. The other cells' meshes are about as dense. The other methods are such single points on r²SCAN's lowest structures, scaled to their own volume of RuAl: PBEsol (360 eV, lengths × 0.9975) and RPBE (360 eV, lengths × 1.0131). Neighbours are an element's atoms up to 1.25 times as far as its nearest. A Bader charge is left out where the program warned that the basins are ill-defined. A segregation energy is a form's energy less that of the guest's lowest form in the perfect crystal, so a negative one means that the interface binds it. Whether the guest would dissolve or precipitate isn't tested.", "known_errors": "In our tests on 6 cases at interfaces, twice the area moved the lowest segregation energy by 0.04 eV on average (8% of the mean size, and at most 0.11 eV), and the change in the work of separation by 0.07 eV on average (8% of the mean size, and at most 0.18 eV). Harder searches on other potentials found a form over 0.05 eV lower, in the bulk or at the interface, in none of 20 random cases, and on the faces in 4 of 20. None of those tests had a compound wire or SiO2. ", "lab_check": "Too few measurements could be compared to pass or fail our segregation energies at interfaces. Against the only one, a loosely measured enthalpy at Al's interface with Al₂O₃, r²SCAN bound the guest too weakly, by 57% of the measured size.", "clean_interface": {"method": "r²SCAN", "surface_cells_of_wire_and_partner": [10, 18], "angle_between_their_shortest_lattice_vectors_deg": 5.3, "wire_strain_percent": 0, "partner_principal_strains_percent": [-2.2, -4.2], "wire_thickness_A": 12.8, "partner_thickness_A": 9.5, "wire_atoms_in_a_full_layer": 20, "wire_atoms_added_at_the_interface": 0, "wires_outer_layers": [{"atoms": 20, "spacing_from_the_partners_first_layer_A": 2.24}], "pairs_across_the_interface": {"Al-Ti": {"shortest_A": 2.73, "within_3.37_A": {"pairs_per_nm2": 25.4, "mean_A": 2.95}}, "Ru-Ti": {"shortest_A": 2.46, "within_3.67_A": {"pairs_per_nm2": 31.8, "mean_A": 2.91}}}, "work_of_separation_J_m2": 4.82, "work_of_parting_one_layer_within_the_wire_J_m2": 4.22, "found_by": "learned potentials' searches over translations and the number of the wire's formula units, with the lowest forms relaxed in r²SCAN. The orientation and termination were chosen, and the interface was kept sharp."}, "doubts": ["Some of these results are doubtful; see the notes after them."], "in_the_perfect_crystal": [{"form": "in place of Al", "r²SCAN": {"site_without_the_guest": {"neighbours": "8 Ru at a mean 2.58 Å and 6 Al at a mean 2.98 Å", "Voronoi_volume_A3": 13.3}, "guest_to_neighbours_A": {"Ru": [2.59, 2.59, 2.59, 2.59, 2.59, 2.59, 2.6, 2.6], "Al": [2.99, 2.99, 2.99, 2.99, 2.99, 2.99]}, "guest_Voronoi_volume_A3": 13.4, "largest_move_of_the_host_A": 0.03, "guest_Bader_charge_e": 0.07, "guest_Hirshfeld_moment_muB": 1.43}, "PBEsol": {"guest_Hirshfeld_moment_muB": 1.18}, "RPBE": {"guest_Hirshfeld_moment_muB": 1.3}}], "at_the_interface": [{"form": "in place of Al, 1.2 Å from the plane", "such_places_per_nm2": 0.79, "r²SCAN": {"site_without_the_guest": {"neighbours": "6 Ru at a mean 2.58 Å, 4 Ti at a mean 3.04 Å and 4 Al at a mean 2.95 Å", "Voronoi_volume_A3": 14.2}, "guest_off_that_site_A": 0.34, "guest_to_neighbours_A": {"Ti": [2.48, 2.51, 2.99, 3.06], "Ru": [2.62, 2.63, 2.63, 2.63, 2.75, 2.76], "Al": [2.94, 2.95, 3.2, 3.22]}, "guest_Voronoi_volume_A3": 14.0, "largest_move_of_the_host_A": 0.09, "guest_Hirshfeld_moment_muB": 0.0, "segregation_energy_eV": -0.53}, "PBEsol": {"guest_Hirshfeld_moment_muB": 0.0}, "RPBE": {"guest_Hirshfeld_moment_muB": 0.0}}, {"form": "in place of Al, 1.2 Å from the plane", "such_places_per_nm2": 0.79, "r²SCAN": {"site_without_the_guest": {"neighbours": "6 Ru at a mean 2.58 Å, 4 Ti at a mean 3.04 Å and 4 Al at a mean 2.95 Å", "Voronoi_volume_A3": 14.2}, "guest_off_that_site_A": 0.35, "guest_to_neighbours_A": {"Ti": [2.48, 2.51, 3.01, 3.04], "Ru": [2.62, 2.62, 2.62, 2.64, 2.75, 2.77], "Al": [2.94, 2.95, 3.19, 3.24]}, "guest_Voronoi_volume_A3": 13.9, "largest_move_of_the_host_A": 0.1, "guest_Hirshfeld_moment_muB": 0.0, "segregation_energy_eV": -0.51}}, {"form": "in place of Al, 1.2 Å from the plane", "such_places_per_nm2": 0.79, "r²SCAN": {"site_without_the_guest": {"neighbours": "6 Ru at a mean 2.57 Å, 3 Ti at a mean 2.91 Å and 4 Al at a mean 2.94 Å", "Voronoi_volume_A3": 14.0}, "guest_off_that_site_A": 0.39, "guest_to_neighbours_A": {"Ti": [2.46, 2.54, 2.95], "Ru": [2.61, 2.63, 2.63, 2.64, 2.73, 2.78], "Al": [2.94, 2.95, 3.17, 3.24]}, "guest_Voronoi_volume_A3": 14.0, "largest_move_of_the_host_A": 0.21, "guest_Hirshfeld_moment_muB": 0.0, "segregation_energy_eV": -0.42}}, {"form": "in place of Al, 1.2 Å from the plane (the roomiest site)", "such_places_per_nm2": 0.79, "r²SCAN": {"site_without_the_guest": {"neighbours": "6 Ru at a mean 2.57 Å, 3 Ti at a mean 3.00 Å and 4 Al at a mean 2.95 Å", "Voronoi_volume_A3": 14.3}, "guest_to_neighbours_A": {"Ti": [2.52, 2.63], "Ru": [2.59, 2.61, 2.63, 2.65, 2.66, 2.68], "Al": [2.98, 3.02, 3.07, 3.07]}, "guest_Voronoi_volume_A3": 14.3, "largest_move_of_the_host_A": 0.16, "guest_Hirshfeld_moment_muB": 0.0, "segregation_energy_eV": -0.39}}, {"form": "in place of Al, 1.2 Å from the plane", "such_places_per_nm2": 0.79, "r²SCAN": {"site_without_the_guest": {"neighbours": "6 Ru at a mean 2.57 Å, 3 Ti at a mean 2.92 Å and 4 Al at a mean 2.94 Å", "Voronoi_volume_A3": 14.0}, "guest_off_that_site_A": 0.41, "guest_to_neighbours_A": {"Ti": [2.46, 2.52, 2.97], "Ru": [2.62, 2.62, 2.62, 2.65, 2.74, 2.79], "Al": [2.94, 2.95, 3.17, 3.27]}, "guest_Voronoi_volume_A3": 14.0, "largest_move_of_the_host_A": 0.25, "guest_Hirshfeld_moment_muB": 0.0, "segregation_energy_eV": -0.38}}, {"form": "in place of Al, 1.3 Å from the plane", "such_places_per_nm2": 0.79, "r²SCAN": {"site_without_the_guest": {"neighbours": "6 Ru at a mean 2.56 Å, 3 Ti at a mean 2.88 Å and 4 Al at a mean 2.93 Å", "Voronoi_volume_A3": 13.7}, "guest_off_that_site_A": 0.44, "guest_to_neighbours_A": {"Ti": [2.44, 2.56, 2.92], "Ru": [2.6, 2.63, 2.63, 2.65, 2.7, 2.8], "Al": [2.91, 2.99, 3.15, 3.24]}, "guest_Voronoi_volume_A3": 13.9, "largest_move_of_the_host_A": 0.36, "guest_Hirshfeld_moment_muB": 0.0, "segregation_energy_eV": -0.21}}, {"form": "in place of Al, 3.3 Å from the plane (the tightest site)", "such_places_per_nm2": 0.79, "r²SCAN": {"site_without_the_guest": {"neighbours": "8 Ru at a mean 2.60 Å and 6 Al at a mean 2.96 Å", "Voronoi_volume_A3": 13.4}, "guest_to_neighbours_A": {"Ru": [2.55, 2.56, 2.59, 2.59, 2.59, 2.62, 2.7, 2.71], "Al": [2.9, 2.98, 2.98, 2.98, 2.98, 2.99]}, "guest_Voronoi_volume_A3": 13.6, "largest_move_of_the_host_A": 0.08, "guest_Bader_charge_e": 0.02, "guest_Hirshfeld_moment_muB": 1.4, "segregation_energy_eV": 0.11}}], "lowest_form": {"segregation_energy_eV": {"r²SCAN": -0.53, "PBEsol": -0.89, "RPBE": -0.74}, "agreement": "The methods agree on the sign. In r²SCAN, PBEsol and RPBE the interface binds the guest. They span 0.36 eV, or 40% of the largest."}, "cohesion": {"method": "The cell is parted between its two materials by 13 Å of vacuum, with a dipole correction, and relaxed. The change in the work of separation is the guest's energy on the faces less that in its lowest form at the interface (Rice and Wang's measure), so a positive one strengthens it and a negative one embrittles it. This is ideal brittle parting, with no plasticity, and it matters only as far as the guest gathers there. r²SCAN relaxed 3 of the potential's forms on the faces. The two materials stay joined at the cell's second interface.", "lab_check": "This sort missed its lab check, of the sign of a guest's effect on adhesion. With the guest in the lowest form that counted on either face, r²SCAN (in some cases r²SCAN+rVV10) had the right sign in 12 of 13 cases where it lowers a measured adhesion, and in 6 of 11 where it raises one (3 of 11 before we found values on oxides' faces unsound, and stopped counting them). With the guest kept on the wire's face those were 9 of 13 and 9 of 11. Most of the measurements are loose, and a bare face can be far more reactive than a real one.", "doubts": ["Some of these results are doubtful; see the notes after them."], "with_the_guest_on_the_face_of_the_wire": {"form": "in place of Al, 2.0 Å beneath the outermost plane of the face of RuAl", "r²SCAN": {"site_without_the_guest": {"neighbours": "8 Ru at a mean 2.58 Å and 6 Al at a mean 2.98 Å", "Voronoi_volume_A3": 13.2}, "guest_to_neighbours_A": {"Ru": [2.57, 2.57, 2.6, 2.6, 2.6, 2.6, 2.62, 2.62], "Al": [2.91, 2.91, 2.99, 2.99, 3.03, 3.04]}, "guest_Voronoi_volume_A3": 13.4, "largest_move_of_the_host_A": 0.06, "guest_Bader_charge_e": 0.08, "guest_Hirshfeld_moment_muB": 1.39, "change_in_work_function_eV": -0.01, "segregation_energy_eV": -0.16}, "PBEsol": {"guest_Hirshfeld_moment_muB": 1.17}, "RPBE": {"guest_Hirshfeld_moment_muB": 1.28}, "change_in_work_of_separation_eV_per_guest": {"r²SCAN": 0.37, "PBEsol": 0.74, "RPBE": 0.6}, "at_this_coverage": {"r²SCAN": {"J_m2": 0.05, "percent_of_the_clean_work": 1.0}}, "agreement": "The methods agree on the sign. In r²SCAN, PBEsol and RPBE it raises the work of separation of the interface. They span 0.37 eV, or 50% of the largest."}, "with_the_guest_on_the_face_of_the_other_material": {"form": "1.5 Å beyond the outermost plane of the face of Ti, with one Al site left empty on the other face", "r²SCAN": {"site_without_the_guest": {"neighbours": "6 Ru at a mean 2.58 Å and 4 Al at a mean 2.97 Å"}, "guest_to_neighbours_A": {"Ti": [2.33, 2.34, 2.37]}, "largest_move_of_the_host_A": 0.24, "guest_Hirshfeld_moment_muB": 0.1, "change_in_work_function_eV": 0.09, "segregation_energy_eV": 0.91}, "PBEsol": {"guest_Hirshfeld_moment_muB": 0.0}, "RPBE": {"guest_Hirshfeld_moment_muB": 0.02}, "change_in_work_of_separation_eV_per_guest": {"r²SCAN": 1.44, "PBEsol": 1.74, "RPBE": 1.28}, "at_this_coverage": {"r²SCAN": {"J_m2": 0.18, "percent_of_the_clean_work": 3.8}}, "agreement": "The methods agree on the sign. In r²SCAN, PBEsol and RPBE it raises the work of this parting, which isn't the easiest. They span 0.46 eV, or 26% of the largest."}, "notes_on_the_results": {"doubts": ["In r²SCAN, PBEsol and RPBE, on the faces, the cell without the guest is magnetic, and the guest can change its moments.", "The clean RuAl parts more easily within itself, so this isn't where the joint would break, and its own atoms may also gain by staying on the other face."]}}, "structure": {"about": "The lowest form at the interface, relaxed in r²SCAN, in Å, from the guest outwards. The interface is normal to z.", "cell": [[8.948, 4.218, 0.0], [-2.983, 12.655, 0.0], [-0.149, -0.954, 22.234]], "atoms": "Ru 0.00 0.00 0.00; Ti 1.38 -0.13 2.06; Ti -1.41 0.02 2.07; Ru -1.43 2.18 -0.19; Ru 1.51 2.14 -0.21; Ru 1.44 -2.20 -0.17; Ru -1.52 -2.14 -0.21; Ru -1.44 0.02 -2.34; Ru 1.45 0.00 -2.36; Al 2.91 -0.01 -0.36; Al -2.94 0.02 -0.33; Ti 0.10 2.34 1.86; Ti -0.18 -2.41 1.87; Al -0.01 -2.11 -2.41; Al 0.02 2.13 -2.41; Ti 2.99 2.16 1.81; Ti -2.75 2.49 1.90; Ti -3.06 -2.23 1.78; Ti 2.64 -2.64 1.94; Al 0.07 4.23 -0.43; Al -0.07 -4.24 -0.44; Al 2.97 -2.10 -2.38; Al -2.96 2.12 -2.38; Al -2.98 -2.09 -2.41; Al 2.99 2.12 -2.42; Al 0.00 0.01 -4.52; Ti -0.08 -0.88 4.44; Ti 4.32 -0.34 2.01; Ti 1.54 1.48 4.29; Ti -1.28 1.68 4.32; Ti -4.37 0.24 2.10; Ru 4.44 -2.11 -0.07; Ru -4.42 2.18 -0.10; Ru 4.46 2.11 -0.21; Ru -4.43 0.02 -2.39; Ru 4.44 0.00 -2.41; Ru 1.49 -4.21 -2.41; Ru -1.52 -4.21 -2.43; Ru -1.47 4.23 -2.43; Ru 1.54 4.24 -2.41; Ru 1.49 -2.09 -4.49; Ru -1.49 -2.09 -4.50; Al -2.94 4.24 -0.44; Ru -1.48 2.12 -4.49; Ru 1.50 2.12 -4.50; Al 2.98 -4.25 -0.41; Al -3.06 -4.22 -0.43; Al 3.06 4.25 -0.38; Ti 2.77 -1.09 4.35; Ti -2.92 -0.66 4.37; Ti 1.72 4.71 2.00; Al -2.96 0.02 -4.51; Ti -1.09 4.93 1.94; Al 2.97 0.01 -4.52; Ti -1.83 -4.78 1.95; Ti 0.94 -5.03 1.97; Ti -1.73 -3.19 4.22; Ti 1.08 -3.44 4.26; Ti 0.34 4.01 4.31; Al 0.00 -4.21 -4.54; Al 0.02 4.24 -4.54; Ti 4.38 1.27 4.24; Ti -4.10 1.89 4.36; Ru -1.49 6.31 -0.09; Ti 5.41 -2.93 2.06; Ru 1.52 6.32 -0.07; Ru -1.52 -6.32 -0.08; Ti -2.45 4.20 4.32; Ti -5.54 2.76 2.06; Ti 3.16 3.77 4.35; Ru 4.48 -4.21 -2.41; Ru -4.47 4.23 -2.43; Ru 4.47 -2.10 -4.48; Ru -4.46 2.13 -4.49; Ru 4.48 2.13 -4.50; Al 0.00 -6.31 -2.38; Al 0.02 6.33 -2.38; Ru -1.48 0.02 -6.63; Ru 1.49 0.02 -6.63; Ti 3.66 -5.37 2.07; Al 2.98 -4.20 -4.54; Al -2.99 -4.20 -4.54; Ti 3.87 -3.71 4.32; Al -2.97 4.24 -4.55; Al 3.00 4.24 -4.53; Al -0.01 -2.10 -6.60; Al 0.02 2.13 -6.60; Ti 1.35 -0.23 6.83; Ti -1.50 0.00 6.85; Ti 0.12 2.35 6.72; Ti -0.28 -2.53 6.74; Ti -0.60 -5.83 4.29; Al -5.95 4.22 -0.39; Al -3.00 -6.32 -2.37; Al 3.01 6.34 -2.36; Al 2.97 -2.09 -6.59; Al -2.96 2.13 -6.59; Al -2.98 -2.09 -6.61; Al 3.00 2.13 -6.61; Ti 2.95 2.14 6.73; Ti -2.67 2.60 6.76; Ti 2.54 -2.74 6.76; Ti -3.13 -2.30 6.71; Ti 2.19 -6.08 4.33; Ti -0.84 -7.50 1.98; Ti -3.38 -5.55 4.35; Ru -1.49 -6.31 -4.48; Ru -1.48 6.34 -4.48; Ru 1.51 6.35 -4.48; Ti 2.04 6.33 4.38; Ti 4.17 -0.44 6.80; Ru -4.46 0.02 -6.63; Ru -1.49 -4.20 -6.64; Ru 4.47 0.01 -6.63; Ru 1.49 -4.20 -6.65; Ru 1.50 4.24 -6.64; Ru -1.48 4.24 -6.65; Ti -4.32 0.23 6.86; Ti 0.85 -5.07 6.71; Ti -0.99 4.99 6.76; Ti 1.82 4.72 6.82; Ti -1.97 -4.86 6.75; Al 0.01 0.02 -8.72; Ru 4.47 -4.20 -6.65; Ru -4.46 4.24 -6.65; Ru 1.47 -2.10 -8.72; Ru -1.46 2.14 -8.71; Ru -1.50 -2.10 -8.74; Ru 1.51 2.14 -8.74; Al 0.01 -6.31 -6.59; Ti 5.35 -2.96 6.78; Al 0.01 6.34 -6.59; Ti -5.46 2.87 6.81; Al -2.97 0.02 -8.72; Al 2.98 0.02 -8.72; Ti 1.43 1.39 9.02; Ti -0.12 -0.92 9.29; Ti 3.68 -5.30 6.76; Ti -1.43 1.59 9.11; Ti -2.27 -8.21 4.37; Al -2.98 -6.31 -6.59; Al 2.99 6.35 -6.59; Ti -1.71 -3.22 8.99; Al -0.01 -4.20 -8.77; Ti 2.76 -1.08 9.27; Al 0.02 4.25 -8.77; Ti 1.17 -3.45 9.07; Ti -3.01 -0.75 9.28; Ti 0.26 3.92 9.07; Ru 4.46 -2.09 -8.70; Ru -4.45 2.13 -8.70; Ti 4.33 1.20 8.98; Ti -0.80 -7.41 6.74; Al 2.99 8.45 -4.55; Ru 4.48 2.13 -8.75; Al -2.99 -4.20 -8.74; Al 2.97 -4.20 -8.76; Al 3.00 4.25 -8.75; Al -2.96 4.24 -8.77; Ti -4.21 1.82 9.15; Ti -2.50 4.20 9.06; Ti 3.07 3.68 9.21; Ti 3.98 -3.66 9.14; Ti -0.51 -5.72 9.06; Ru -1.49 -6.31 -8.71; Ru 1.50 6.35 -8.72; Ru -1.48 6.35 -8.73; Al 0.06 2.14 -10.74; Al -0.04 -2.09 -10.76; Ru -1.46 0.03 -10.93; Ru 1.49 0.02 -10.93; Ti 2.23 -6.00 9.02; Ti -3.32 -5.48 9.21; Ti 1.98 6.31 9.12; Al 2.93 -2.07 -10.71; Al -2.91 2.13 -10.70; Al -2.98 -2.09 -10.80; Al 3.01 2.15 -10.79; Ru 4.44 0.00 -10.95; Ru -4.43 0.05 -10.96; Ru -1.52 -4.24 -11.02; Ru 1.48 -4.19 -11.06; Ru 1.53 4.29 -11.04; Ru -1.47 4.24 -11.08; Ti -2.22 -8.12 9.14; Al -0.02 -6.30 -10.74; Al 0.02 6.36 -10.75; Al 2.99 8.46 -8.76; Ru 4.47 -4.17 -11.04; Ru -4.46 4.25 -11.04; Al -3.04 -6.29 -10.69; Al 3.05 6.36 -10.70"}, "notes_on_the_results": {"doubts": ["Some forms at the interface were set aside, since their host stayed below the clean cell's energy without the guest. So that cell isn't its own lowest form.", "A form at the interface that relaxed about 1.6 eV lower isn't counted, since in it the host took a lower form of its own, whose gain isn't in that figure."]}, "run_times": ["relaxations with the learned potential PET-MAD, which propose the guest's sites, 3 runs (128 to 192 atoms): 39 to 358 s each on 16 vCPUs (AMD EPYC, Intel Xeon).", "r²SCAN relaxation, 14 runs (128 to 192 atoms): 93 to 738 s each on 8 vCPUs (AMD EPYC, Intel Xeon).", "r²SCAN single point, with a search for lower electronic states, in the DFT code, 8 runs (128 to 192 atoms): 162 to 2,128 s each on 16 vCPUs (AMD EPYC, Intel Xeon).", "r²SCAN single point, with a search for lower electronic states, in the DFT code, 8 runs (128 to 192 atoms): 31 to 73 s each on one H200.", "PBEsol stresses of the perfect crystal, for its lattice, in the DFT code (2 atoms): 5 s on 16 vCPUs (AMD EPYC).", "PBEsol single point, with a search for lower electronic states, in the DFT code, 8 runs (128 to 192 atoms): 16 to 47 s each on one H200.", "RPBE stresses of the perfect crystal, for its lattice, in the DFT code (2 atoms): 5 s on 16 vCPUs (AMD EPYC).", "RPBE single point, with a search for lower electronic states, in the DFT code, 7 runs (128 to 192 atoms): 16 to 36 s each on one H200.", "RPBE single point, with a search for lower electronic states, in the DFT code (128 atoms): 21 s on one H100.", "r²SCAN single point, with a search for lower electronic states, in the DFT code, in which at least one calculation stopped for want of memory (192 atoms): 2,089 s on 16 vCPUs (Intel Xeon).", "r²SCAN relaxation, 6 runs (192 atoms): 18 to 56 s each on one H200."]}